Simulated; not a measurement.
{"formula": "Pb3S2Cl2", "space_group": "C2/m", "property": "electric field gradients and quadrupole couplings", "method": {"name": "r²SCAN+rVV10", "program": "dft", "known_error": "In our tests on 74 crystals, 83 quadrupole couplings of various elements lay typically 10% from the measured ones, and within 25% four times in five, though small ones can be far off."}, "notes": ["The gradients are for atoms at rest. Vzz is the tensor's principal value of largest size. A coupling is the size of eQVzz/h, for the isotope's tabulated quadrupole moment Q (Stone, IAEA, INDC(NDS)-0833, 2021). A site's number counts its element's sites in the structure's order.", "Spin–orbit coupling is left out, which can move the gradients at and beside Pb. In our tests it moved some heavy elements' by next to nothing, and Bi's in Bi₂Se₃ by over half.", "We haven't compared a gradient at Pb1 and Pb2 with measurement, so the known error doesn't cover it.", "The remaining notes are on the crystal's structure and ground state.", "Without spin–orbit coupling, the gap in r²SCAN+rVV10 of a compound of Pb, Bi or Po can be far wider than the real one, as it is in PbTe and Bi₂Te₃.", "With spin–orbit coupling a gap in r²SCAN+rVV10 is usually too narrow, so it needn't be nearer the real one than the gap without."], "values": {"sites": {"Pb1": {"Vzz_1e21_V_per_m2": -23.8, "asymmetry": 0.15}, "Pb2": {"Vzz_1e21_V_per_m2": 19.3, "asymmetry": 0.39}, "S": {"Vzz_1e21_V_per_m2": -2.34, "asymmetry": 0.42, "isotope": "33S", "quadrupole_coupling_size_MHz": 3.93, "highest_NQR_line_MHz": 2.02}, "Cl": {"Vzz_1e21_V_per_m2": -3.52, "asymmetry": 0.25, "Vzz_axis": "at 78° to its shortest bond (to Pb)", "isotope": "35Cl", "quadrupole_coupling_size_MHz": 6.95, "highest_NQR_line_MHz": 3.51}}}, "structure": {"cell": {"a": 13.223, "b": 4.172, "c": 8.412, "beta": 107.97}, "sites": [["Pb", "2a", 0, 0, 0], ["Pb", "4i", 0.2209, 0, 0.6888], ["S", "4i", 0.1486, 0, 0.3351], ["Cl", "4i", 0.3695, 0, 0.0739]], "relaxed_in": "r²SCAN+rVV10", "starting_structure": "a calculated one from the Alexandria database"}, "ground_state": {"method": "r²SCAN+rVV10", "program": "dft", "energy_above_hull_meV_per_atom": 86, "magnetic_order": "none"}, "notes_on_the_results": {"notes": ["By Löwdin's projections, Cl's p orbital along the axis of Vzz holds 1.88 electrons, and the two across it 1.80 each on average. These counts move charge from anions to cations, so they compare only between sites with like neighbours, and to about 0.03 electron. In our tests an imbalance of under 0.2 electron followed the gradient poorly."]}, "run_times": {"this_property": ["r²SCAN+rVV10 single point with electric field gradients (7 atoms, 200 k-points): 17 s on 4 vCPUs (Intel Xeon).", "r²SCAN+rVV10 single point (7 atoms, 200 k-points): 31 s on 4 vCPUs (Intel Xeon).", "Together these used 3.2 vCPU-minutes."]}}